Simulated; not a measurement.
{"formula": "In2Si2O7", "space_group": "C2/m", "property": "point defect", "of": {"defect": "interstitial H"}, "method": {"name": "r²SCAN supercell at one k-point, searched from several starting structures in PBEsol, corrected for its size, and set against HSE06's band edges", "program": "VASP 6.6.1, with our DFT code for the band edges and the permittivity, and pydefect 0.10.1 for the correction", "known_error": "This sort of defect wasn't checked systematically, but donors' levels deeper than 0.1 eV were 0.4 eV from measured ones on average, and anion vacancies' 0.6 eV; formation energies were 0.5 eV off for Schottky and Frenkel pairs, nearly all in halides, and a like calculation of neutral oxygen vacancies was 0.8 eV off."}, "notes": ["Charges from +1 to −1 were calculated, in a supercell of 88 atoms whose images lie 10.3 Å apart. There, at one mean-value k-point, away from Γ, VASP relaxed eleven defect structures with PBEsol, and then, with r²SCAN, the best at each charge that the defect held. A relaxation stops, often at its first step in the second functional, once it is predicted to gain under 4 meV more in the first or 8 meV in the second, and that gain is counted. One that runs out of steps may have up to 50 meV left. The size correction (after Kumagai and Oba) uses a static permittivity of 7.6 to 10.3 by axis.", "Only its likeliest places were calculated, so a lower one may have been missed. Only the nearest neighbours are listed, so longer bonds may be left out. HSE06 often makes so wide a gap too narrow, by a few tenths of an eV or, in the widest, by over 2 eV, so levels may lie further from one edge or both than is given, and one just inside the true gap may be missed. The edges' error also passes into the formation energies of charged states, and of those with a shallow or localised carrier.", "The remaining notes are on the crystal's structure and ground state.", "The gap in r²SCAN is typically 20 to 30% too narrow, by our tests."], "caution": "Some of these results are doubtful; see the notes after them.", "values": {"host_band_gap_eV": 4.71, "stable_charges": null, "transition_levels": [{"charges": "+1/0", "above_valence_band_eV": null, "below_conduction_band_eV": null}, {"charges": "0/-1", "above_valence_band_eV": null, "below_conduction_band_eV": null}], "formation_energy_with_fermi_level_at_valence_band_top_eV": {"+1": -2.17, "0": null, "-1": 6.93}, "formation_energy_with_fermi_level_in_mid_gap_eV": 0.19, "growth_for_these_energies": {"favours_the_defect": "most", "chemical_potentials_from_elements_at_0_K_eV": {"H": -0.71}, "in_equilibrium_with": ["H₂ gas at 1000 K and 1 bar"]}, "unpaired_electrons": {"+1": 0, "0": 1, "-1": 0}}, "structure": {"cell": {"a": 6.65, "b": 8.634, "c": 4.711, "beta": 102.82}, "sites": [["In", "4g", 0, 0.3078, 0], ["Si", "4i", 0.2201, 0, 0.4101], ["O", "2c", 0, 0, 0.5], ["O", "4i", 0.3897, 0, 0.7171], ["O", "8j", 0.2348, 0.1557, 0.2186]], "relaxed_in": "r²SCAN", "starting_structure": "a measured one from the Crystallography Open Database"}, "ground_state": {"method": "r²SCAN", "program": "our DFT code", "energy_above_hull_meV_per_atom": 0, "magnetic_order": "none"}, "notes_on_the_results": {"notes": ["Aligned by the mean electrostatic potential, HSE06's valence-band top lies 0.79 eV below r²SCAN's, and its conduction-band bottom 0.29 eV above r²SCAN's, whose gap is 3.64 eV with the supercell's settings. Unless it is said below, a deep level stays put while those edges move, so its depth changes by that edge's shift.", "The charges' crossing (+1/−1) lies 4.55 eV above the valence-band top.", "At a charge of +1, it has 1 O at 1.11 Å. At a charge of −1, it has 1 Si at 1.60 Å. At a charge of 0 the defect has the localised electron. 47% of its orbital is on one In, with 20% in all on two O nearby. The In's 6 bonds to O, of 2.10 to 2.57 Å, lengthen by between 0.08 and 0.32 Å.", "The following capture's numbers are only for information, and aren't settled, since the energy of one of its two charges isn't. At a charge of 0 the defect can capture a hole from the valence-band top, which frees 4.39 eV. The atoms then move, by 3.0 amu^½ Å in mass-weighted distance, and give 1.19 eV to phonons, so the emission peaks at 3.20 eV. Of that relaxation, 0.34 eV is the correction for the cell's size, mostly for the ions' polarisation beyond it. The motion and its forces are only those within the cell. By the forces that set off that motion, the phonons' mean energy is 65 meV, and so the Huang–Rhys factor is 18. That makes the band 0.66 eV wide at half its height in the cold, and 0.71 eV at 300 K. The two states' parabolas cross 2.1 eV up, which is the classical barrier to capture without light. Any error in HSE06's gap passes into these energies.", "At a charge of 0 the electron is loosely trapped. In our tests such ones came out up to 1.1 eV deeper than in HSE06, so that charge's energy and levels aren't settled.", "These numbers aren't settled, and are only for information. The charges that came out stable are +1, 0 and −1. With the Fermi level at the valence-band top, the formation energy came out at 2.23 eV at a charge of 0. A localised carrier's energy is from an orbital of the distorted cell without it, and moves with its band edge from r²SCAN to HSE06. Counted from the valence-band top, the runs put the level (+1/0) at 4.39 eV and the level (0/−1) at 4.70 eV.", "H₂ is taken as no richer than at 1000 K and 1 bar, and all else is at 0 K. Steam and hydrogen's other gaseous compounds are counted only as solids at 0 K, so in a crystal that hydrogen reduces easily the true formation energy is higher. With the Fermi level less than 2.17 eV above the valence-band top its energy is below zero, so it would form until it had pushed the Fermi level back."]}, "run_times": {"this_property": ["Our DFT code, r²SCAN single point (11 atoms, 80 k-points): 7 s on 4 vCPUs (AMD EPYC).", "Our DFT code, HSE06 single point with band energies (11 atoms, 48 k-points, bands at 3 k-points): 27 s on 16 vCPUs (AMD EPYC).", "Our DFT code, r²SCAN single point with band energies (11 atoms, 144 k-points, bands at 4 k-points): 11 s on 4 vCPUs (AMD EPYC).", "Our DFT code, r²SCAN DFPT Γ-point phonons, permittivity and Born charges with their ground state (11 atoms, 80 k-points, further k-points of its own for the field's response): 21 s on 16 vCPUs (AMD EPYC).", "pydefect, finite-size charge corrections, 18 runs: 2 to 3 s each on 4 vCPUs (AMD EPYC), summing to 49 s.", "Its runs, timed or not, include those on the perfect crystal, and any on an element, but not those behind its hull of competing phases."]}}